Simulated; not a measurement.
{"formula": "HfSiO4", "space_group": "I4_1/amd", "property": "a dopant's or impurity's charge states, levels and formation energy", "of": {"defect": "interstitial Mn"}, "series": ["Guests between the atoms in HfSiO4 (I4_1/amd)", "Mn between the atoms in different crystals"], "results": {"r²SCAN": {"method": {"name": "r²SCAN supercell at one k-point, searched from several starting structures in PBEsol, corrected for its size, and set against HSE06's band edges, with the energies of the states that are stable or nearly so from a larger supercell of 252 atoms", "program": "VASP 6.6.1 for the supercells and the alignment of the band edges, and our DFT code for the host's permittivities, gap in HSE06 and competing phases, with our own scripts for the search, the relaxations and the size correction", "known_error": "As it's run here, against 10 measured levels of interstitials (all in Si or Ge), this method was 0.08 eV off on average, or 7% of the gap (18% at worst), where guessing mid-gap is 27% off. Any that it didn't find in the gap (2) count as at its edge. That passed our mark. The tests of the method as it's run here weren't blind: the calculation, and our rules for which values count, were refined after results on those cases had been seen, though nothing was fitted to them. Formation energies were checked only for 8 interstitial 3d metals in Si, and were 0.43 eV (16%) from measured ones on average, and mostly too low.", "formation_energies": "They are VASP's, all lowered by 0.05 eV, which is our DFT code's difference from it on single points at a charge of +2, each with its own elements. That is because VASP's PAW files here are lighter. At a charge of +4 the shifted energy still lies about 0.19 eV above our DFT code's."}, "values": {"host_band_gap_in_HSE06_eV": 7.25, "stable_charges": [4, 3, 2, 1, 0, -1, -2, -3], "transition_levels": [{"charges": "+4/+3", "above_valence_band_eV": 1.09, "below_conduction_band_eV": 6.16}, {"charges": "+3/+2", "above_valence_band_eV": 2.09, "below_conduction_band_eV": 5.16}, {"charges": "+2/+1", "above_valence_band_eV": 4.15, "below_conduction_band_eV": 3.09}, {"charges": "+1/0", "above_valence_band_eV": 5.57, "below_conduction_band_eV": 1.68}, {"charges": "0/-1", "above_valence_band_eV": 5.75, "below_conduction_band_eV": 1.49}, {"charges": "-1/-2", "above_valence_band_eV": 5.95, "below_conduction_band_eV": 1.29}, {"charges": "-2/-3", "above_valence_band_eV": 6.15, "below_conduction_band_eV": 1.09}], "formation_energy_with_fermi_level_at_valence_band_top_eV": {"+4": -7.29, "+3": -6.2, "+2": -4.11, "+1": 0.04, "0": 5.61, "-1": 11.36, "-2": 17.31, "-3": 23.46}, "formation_energy_with_fermi_level_in_mid_gap_eV": 3.13, "growth_for_these_energies": {"favours_the_defect": "most", "chemical_potentials_from_elements_at_0_K_eV": {"Mn": -0.07}, "in_equilibrium_with": ["solid Mn₈Si (structure from our own calculations)", "solid Mn₂SiO₄ (structure from our own calculations)", "solid HfO₂ from the Materials Project"]}, "unpaired_electrons": {"+4": 3, "+3": 4, "+2": 5, "+1": 4, "0": 3, "-1": 2, "-2": 1, "-3": 0}, "capture_of_a_carrier": {"charge_before": 1, "captures": "hole", "zero_phonon_line_eV": 4.15, "relaxation_energy_eV": 0.97, "mean_phonon_energy_meV": 69, "huang_rhys_factor": 14.0, "classical_barrier_to_nonradiative_capture_eV": 2.6, "emission_peak_if_radiative_eV": 3.18, "emission_width_at_300_K_eV": 0.66}}, "bader_charges": {"method": "Bader's partition of r²SCAN's density in our DFT code, on VASP's structures and spins, in units of e. They are usually much smaller than formal charges.", "by_the_cell's_charge": {"+4": {"guest": 1.93, "nearest_neighbours": [{"element": "O", "count": 6, "mean_charge": -1.4, "in_the_perfect_crystal": -1.53}]}, "+3": {"guest": 1.74, "nearest_neighbours": [{"element": "O", "count": 6, "mean_charge": -1.48, "in_the_perfect_crystal": -1.53}]}, "+2": {"guest": 1.44, "nearest_neighbours": [{"element": "O", "count": 6, "mean_charge": -1.54, "in_the_perfect_crystal": -1.53}]}, "+1": {"guest": 1.06, "nearest_neighbours": [{"element": "O", "count": 6, "mean_charge": -1.54, "in_the_perfect_crystal": -1.53}]}, "0": {"guest": 0.74, "nearest_neighbours": [{"element": "O", "count": 4, "mean_charge": -1.55, "in_the_perfect_crystal": -1.53}]}, "−1": {"guest": 0.26, "nearest_neighbours": [{"element": "Si", "count": 2, "mean_charge": 2.96, "in_the_perfect_crystal": 3.32}, {"element": "O", "count": 4, "mean_charge": -1.5, "in_the_perfect_crystal": -1.53}]}, "−2": {"guest": 0.01, "nearest_neighbours": [{"element": "Si", "count": 2, "mean_charge": 2.68, "in_the_perfect_crystal": 3.32}, {"element": "O", "count": 4, "mean_charge": -1.47, "in_the_perfect_crystal": -1.53}]}, "−3": {"guest": -0.21, "nearest_neighbours": [{"element": "Si", "count": 2, "mean_charge": 2.59, "in_the_perfect_crystal": 3.32}, {"element": "O", "count": 4, "mean_charge": -1.47, "in_the_perfect_crystal": -1.53}]}}}, "second_code": {"method": "Our DFT code repeated the stable states in r²SCAN as single points on VASP's structures and spins, with its own PAW files and its own energies of the elements. It then searched each for a lower electronic state, with the spin free and the atoms held. The structures, the band edges, any change in a larger supercell and any hydrogen-like estimate are taken from the first calculation, so those aren't checked.", "levels_above_valence_band": {"(+4/+3)": {"VASP_eV": 1.09, "dft_eV": 1.19, "difference_as_percent_of_the_gap": 1.3}, "(+3/+2)": {"VASP_eV": 2.09, "dft_eV": 2.18, "difference_as_percent_of_the_gap": 1.3}, "(+2/+1)": {"VASP_eV": 4.15, "dft_eV": 4.16, "difference_as_percent_of_the_gap": 0.1}, "(+1/0)": {"VASP_eV": 5.57, "dft_eV": 5.56, "difference_as_percent_of_the_gap": 0.0}, "(0/−1)": {"VASP_eV": 5.75, "dft_eV": 5.83, "difference_as_percent_of_the_gap": 1.0}, "(−1/−2)": {"VASP_eV": 5.95, "dft_eV": 5.96, "difference_as_percent_of_the_gap": 0.2}, "(−2/−3)": {"VASP_eV": 6.15, "dft_eV": 6.17, "difference_as_percent_of_the_gap": 0.2}}, "formation_energy_from_the_elements_in_mid_gap": {"VASP_eV": 3.12, "dft_eV": 3.07, "difference_as_percent": -1.7}, "search_by_charge": {"+4": "It found no state more than 0.05 eV lower.", "+3": "It found no state more than 0.05 eV lower.", "+2": "It found no state more than 0.05 eV lower.", "+1": "It found no state more than 0.05 eV lower.", "0": "It found no state more than 0.05 eV lower.", "−1": "It found no state more than 0.05 eV lower.", "−2": "It found no state more than 0.05 eV lower.", "−3": "It found no state more than 0.05 eV lower."}}, "g0w0": {"method": "Our DFT code ran G₀W₀ from r²SCAN, without spin–orbit coupling, on the host's own cell, with a k-mesh of 3×3×3, and on the defect's closed shells, with the supercell's 96 sites and one k-point. A closed shell's quasiparticle gives the level with the atoms held, and our own code corrects that for the cell's size, taking its charge as a point. VASP's energy of the relaxation that follows is added where an electron leaves, and subtracted where one arrives. A level that takes several electrons at once is the mean of its steps. These levels weren't converged in the cell's size or checked against measurements, and a d or f level can depend strongly on the functional from which G₀W₀ starts.", "host's_gap_eV": 8.12, "levels": {"(−2/−3)": {"r²SCAN's_level_as_percent_of_HSE06's_gap": 85, "G₀W₀'s_level_above_its_valence_band_eV": 6.58, "as_percent_of_its_gap": 81, "steps": [{"from_charge": -3, "to_charge": -2, "G₀W₀'s_level_with_the_atoms_held_eV": 5.66, "r²SCAN's_relaxation_energy_eV": 0.94, "change_in_a_larger_supercell_eV": -0.02}]}}}}, "HSE06": {"method": {"name": "HSE06 supercell at one k-point, with the atoms relaxed from where r²SCAN left them after a search in PBEsol, and also from where the other hybrid did, and corrected for its size, with r²SCAN's changes of energy in a larger supercell of 252 atoms", "program": "Our DFT code, after the semilocal runs in VASP 6.6.1, with our own scripts for the search, the relaxations and the size correction", "known_error": "As it's run here, against 9 measured levels of interstitials (all in Si or Ge), this method was 0.13 eV off on average, or 12% of the gap (28% at worst), where guessing mid-gap is 26% off. Any that it didn't find in the gap (2) count as at its edge. That missed our pass mark, since it lacked over a fifth of the levels. It gave no value for 1 more. The tests of the method as it's run here weren't blind: the calculation, and our rules for which values count, were refined after results on those cases had been seen, though nothing was fitted to them."}, "values": {"host_band_gap_eV": 7.25, "stable_charges": [4, 3, 2, 1, 0, -1, -2, -3], "transition_levels": [{"charges": "+4/+3", "above_valence_band_eV": 0.64, "below_conduction_band_eV": 6.61}, {"charges": "+3/+2", "above_valence_band_eV": 1.85, "below_conduction_band_eV": 5.39}, {"charges": "+2/+1", "above_valence_band_eV": 4.37, "below_conduction_band_eV": 2.88}, {"charges": "+1/0", "above_valence_band_eV": 5.86, "below_conduction_band_eV": 1.39}, {"charges": "0/-1", "above_valence_band_eV": 6.15, "below_conduction_band_eV": 1.1}, {"charges": "-1/-2", "above_valence_band_eV": 6.25, "below_conduction_band_eV": 0.99}, {"charges": "-2/-3", "above_valence_band_eV": 6.4, "below_conduction_band_eV": 0.85}], "capture_of_a_carrier": {"charge_before": 1, "captures": "hole", "zero_phonon_line_eV": 4.37, "relaxation_energy_eV": 1.01, "mean_phonon_energy_meV": 71, "huang_rhys_factor": 14.3, "classical_barrier_to_nonradiative_capture_eV": 2.79, "emission_peak_if_radiative_eV": 3.36, "emission_width_at_300_K_eV": 0.67}}}, "DD-RSH-CAM": {"method": {"name": "DD-RSH-CAM supercell at one k-point, with the atoms relaxed from where r²SCAN left them after a search in PBEsol, and also from where the other hybrid did, and corrected for its size, with r²SCAN's changes of energy in a larger supercell of 252 atoms", "program": "Our DFT code, after the semilocal runs in VASP 6.6.1, with our own scripts for the search, the relaxations and the size correction", "known_error": "As it's run here, against 9 measured levels of interstitials (all in Si or Ge), this method was 0.23 eV off on average, or 20% of the gap (54% at worst), and mostly too high, where guessing mid-gap is 26% off. Any that it didn't find in the gap (2) count as at its edge. That missed our pass mark, since it lacked over a fifth of the levels. It gave no value for 1 more. The tests of the method as it's run here weren't blind: the calculation, and our rules for which values count, were refined after results on those cases had been seen, though nothing was fitted to them."}, "values": {"host_band_gap_eV": 8.89, "stable_charges": [4, 3, 2, 1, 0, -1, -3], "transition_levels": [{"charges": "+4/+3", "above_valence_band_eV": 0.99, "below_conduction_band_eV": 7.91}, {"charges": "+3/+2", "above_valence_band_eV": 2.45, "below_conduction_band_eV": 6.45}, {"charges": "+2/+1", "above_valence_band_eV": 6.13, "below_conduction_band_eV": 2.77}, {"charges": "+1/0", "above_valence_band_eV": 6.97, "below_conduction_band_eV": 1.92}, {"charges": "0/-1", "above_valence_band_eV": 8.11, "below_conduction_band_eV": 0.79}, {"charges": "-1/-3", "above_valence_band_eV": 8.35, "below_conduction_band_eV": 0.54}], "capture_of_a_carrier": {"charge_before": 1, "captures": "hole", "zero_phonon_line_eV": 6.13, "relaxation_energy_eV": 1.02, "mean_phonon_energy_meV": 76, "huang_rhys_factor": 13.5, "classical_barrier_to_nonradiative_capture_eV": 6.39, "emission_peak_if_radiative_eV": 5.11, "emission_width_at_300_K_eV": 0.69}}}}, "agreement": "The functionals r²SCAN, HSE06 and DD-RSH-CAM agree that this defect can turn positive (a donor level) or negative (an acceptor level), but not on its charges: in r²SCAN and HSE06 it is stable at a charge of +4, +3, +2, +1, 0, −1, −2 and −3; in DD-RSH-CAM at +4, +3, +2, +1, 0, −1 and −3. A level counts here however deep it is, and needn't dope the crystal. Of the levels that can be compared, (+2/+1) differs most: r²SCAN, HSE06 and DD-RSH-CAM put it 57%, 60% and 69% of the way up their gaps, and differ by 12% of the gap. These results aren't independent: the hybrids start from r²SCAN's structures and spins, or from each other's, and try no other charge, and r²SCAN takes HSE06's band edges.", "formation_energy_from_the_elements_in_mid_gap": {"about": "The guest comes from its element at 0 K, and any atom that it replaces returns to its own, so no compound limits their chemical potentials. The Fermi level is in the middle of HSE06's gap, and each method has its own lowest charge there. The elements have r²SCAN's structures and magnetic orders in each method, but for weak moments and moves worth under 0.05 eV, and any change that r²SCAN found in a larger supercell is added in each. Unless it's noted otherwise, the r²SCAN and rev-vdW-DF2 values are VASP's, shifted by our DFT code's difference from it on single points in r²SCAN. The HSE06 value comes from the same code and supercells as its levels, with no dispersion forces. The rev-vdW-DF2 value comes from single points in VASP on r²SCAN's structures and spins, at each charge within 0.5 eV of the lowest in r²SCAN. HSE06's and rev-vdW-DF2's formation energies haven't been checked against measurements. HSE06's value rests on elemental Mn, and a hybrid is poorly suited to a magnetic metal.", "r²SCAN": {"program": "VASP, shifted towards our DFT code", "charge": 2, "energy_eV": 3.07}, "HSE06": {"program": "our DFT code", "charge": 2, "energy_eV": 2.5, "by_charge_with_fermi_level_at_valence_band_top_eV": {"+4": -7.24, "+3": -6.6, "+2": -4.75, "+1": -0.38, "0": 5.48, "−1": 11.63, "−2": 17.88, "−3": 24.27}}, "rev-vdW-DF2": {"program": "VASP, shifted towards our DFT code", "charge": 2, "energy_eV": 3.99}, "agreement": {"on_the_sign": "they agree", "spread_eV": 1.49, "spread_as_percent_of_the_mean_size": 47}}, "explaining_quantities": {"about": "These are for the first supercell, and the charges that came out stable, except those whose energy is only an estimate. Each functional relaxes from the last one's structure, and stops once it's predicted to gain under 8 meV more (16 in r²SCAN, after its first step), so distances may be a few hundredths of an Å off its own minimum, or still the last one's. One k-point can split bonds that should be equal, by as much as 6% for a soft centre in a narrow gap, and so a splitting of that size doesn't show a real distortion. A guest's move off its site may be false too. Orbitals are Kohn–Sham ones at the supercell's one k-point, which misses the band edges, and count from that functional's own valence-band top with no correction for the cell's charge, so they aren't transition levels. The nearest atoms needn't all be bonded.", "host_band_edges_on_r²SCAN's_structure_with_the_mean_potentials_aligned": {"r²SCAN": {"valence_band_top_eV": 0.0, "conduction_band_bottom_eV": 5.95}, "HSE06": {"valence_band_top_eV": -0.82, "conduction_band_bottom_eV": 6.43}}, "host_static_permittivity_in_r²SCAN_principal_values": [11.6, 11.6, 11.6], "r²SCAN": {"moments_and_shares": "within VASP's atomic spheres", "by_charge": {"+4": {"nearest_atoms_Å": {"O": [1.86, 1.86, 1.9, 1.9, 1.92, 1.92]}, "largest_move_of_a_host_atom_Å": 0.53, "the_cell's_moment_μB": 3, "moment_on_the_guest_μB": 2.73, "highest_filled_orbital": {"eV": -0.15, "percent_on_the_guest": 0}, "lowest_empty_orbital": {"eV": 1.67, "percent_on_the_guest": 80}}, "+3": {"nearest_atoms_Å": {"O": [1.84, 1.86, 1.96, 2.02, 2.11, 2.17]}, "largest_move_of_a_host_atom_Å": 0.41, "the_cell's_moment_μB": 4, "moment_on_the_guest_μB": 3.6, "highest_filled_orbital": {"eV": 0.89, "percent_on_the_guest": 61}, "lowest_empty_orbital": {"eV": 2.38, "percent_on_the_guest": 66}}, "+2": {"nearest_atoms_Å": {"O": [1.96, 1.96, 2.1, 2.1, 2.25, 2.25]}, "largest_move_of_a_host_atom_Å": 0.27, "the_cell's_moment_μB": 5, "moment_on_the_guest_μB": 4.36, "highest_filled_orbital": {"eV": 1.99, "percent_on_the_guest": 68}, "lowest_empty_orbital": {"eV": 4.03, "percent_on_the_guest": 60}}, "+1": {"nearest_atoms_Å": {"O": [2.0, 2.01, 2.12, 2.13, 2.35, 2.37]}, "largest_move_of_a_host_atom_Å": 0.29, "the_cell's_moment_μB": 4, "moment_on_the_guest_μB": 3.76, "highest_filled_orbital": {"eV": 3.54, "percent_on_the_guest": 58}, "lowest_empty_orbital": {"eV": 4.97, "percent_on_the_guest": 50}}, "0": {"nearest_atoms_Å": {"O": [2.01, 2.05, 2.11, 2.18, 2.47], "Si": [2.49], "Hf": [2.5]}, "largest_move_of_a_host_atom_Å": 0.32, "the_cell's_moment_μB": 3, "moment_on_the_guest_μB": 3.17, "highest_filled_orbital": {"eV": 4.68, "percent_on_the_guest": 53}, "lowest_empty_orbital": {"eV": 5.62, "percent_on_the_guest": 14}}, "-1": {"nearest_atoms_Å": {"O": [1.97, 1.97, 2.17, 2.19], "Si": [2.21, 2.35]}, "largest_move_of_a_host_atom_Å": 0.48, "the_cell's_moment_μB": 2, "moment_on_the_guest_μB": 2.1, "highest_filled_orbital": {"eV": 4.03, "percent_on_the_guest": 82}, "lowest_empty_orbital": {"eV": 5.48, "percent_on_the_guest": 53}}, "-2": {"nearest_atoms_Å": {"O": [1.97, 1.97, 2.17, 2.17], "Si": [2.19, 2.2]}, "largest_move_of_a_host_atom_Å": 0.64, "the_cell's_moment_μB": 1, "moment_on_the_guest_μB": 1.24, "highest_filled_orbital": {"eV": 3.87, "percent_on_the_guest": 62}, "lowest_empty_orbital": {"eV": 5.29, "percent_on_the_guest": 61}}, "-3": {"nearest_atoms_Å": {"O": [2.01, 2.02, 2.17, 2.18], "Si": [2.18, 2.18]}, "largest_move_of_a_host_atom_Å": 0.75, "the_cell's_moment_μB": 0, "highest_filled_orbital": {"eV": 3.97, "percent_on_the_guest": 79}, "lowest_empty_orbital": {"eV": 5.97, "percent_on_the_guest": 2}}}}, "HSE06": {"moments_and_shares": "Hirshfeld's and Voronoi's, in our DFT code", "by_charge": {"+4": {"nearest_atoms_Å": {"O": [1.84, 1.84, 1.87, 1.87, 1.91, 1.91]}, "largest_move_of_a_host_atom_Å": 0.55, "the_cell's_moment_μB": 3, "moment_on_the_guest_μB": 2.71, "highest_filled_orbital": {"eV": -0.14, "percent_on_the_guest": 0}, "lowest_empty_orbital": {"eV": 3.12, "percent_on_the_guest": 56}}, "+3": {"nearest_atoms_Å": {"O": [1.83, 1.85, 1.95, 2.01, 2.11, 2.15]}, "largest_move_of_a_host_atom_Å": 0.42, "the_cell's_moment_μB": 4, "moment_on_the_guest_μB": 3.52, "highest_filled_orbital": {"eV": 0.37, "percent_on_the_guest": 40}, "lowest_empty_orbital": {"eV": 3.96, "percent_on_the_guest": 59}}, "+2": {"nearest_atoms_Å": {"O": [1.96, 1.96, 2.1, 2.1, 2.24, 2.24]}, "largest_move_of_a_host_atom_Å": 0.27, "the_cell's_moment_μB": 5, "moment_on_the_guest_μB": 4.32, "highest_filled_orbital": {"eV": 1.62, "percent_on_the_guest": 54}, "lowest_empty_orbital": {"eV": 5.54, "percent_on_the_guest": 41}}, "+1": {"nearest_atoms_Å": {"O": [2.0, 2.0, 2.13, 2.14, 2.33, 2.35]}, "largest_move_of_a_host_atom_Å": 0.29, "the_cell's_moment_μB": 4, "moment_on_the_guest_μB": 3.72, "highest_filled_orbital": {"eV": 4.04, "percent_on_the_guest": 53}, "lowest_empty_orbital": {"eV": 6.5, "percent_on_the_guest": 23}}, "0": {"nearest_atoms_Å": {"O": [2.05, 2.06, 2.11, 2.13, 2.4, 2.45], "Hf": [2.53, 2.54]}, "largest_move_of_a_host_atom_Å": 0.32, "the_cell's_moment_μB": 3, "moment_on_the_guest_μB": 3.45, "highest_filled_orbital": {"eV": 5.43, "percent_on_the_guest": 36}, "lowest_empty_orbital": {"eV": 7.13, "percent_on_the_guest": 3}}, "-1": {"nearest_atoms_Å": {"O": [1.95, 1.97, 2.17, 2.23], "Si": [2.17]}, "largest_move_of_a_host_atom_Å": 0.56, "the_cell's_moment_μB": 2, "moment_on_the_guest_μB": 2.17, "highest_filled_orbital": {"eV": 4.52, "percent_on_the_guest": 68}, "lowest_empty_orbital": {"eV": 7.0, "percent_on_the_guest": 17}}, "-2": {"nearest_atoms_Å": {"O": [1.96, 1.96, 2.16, 2.16], "Si": [2.18, 2.18]}, "largest_move_of_a_host_atom_Å": 0.64, "the_cell's_moment_μB": 1, "moment_on_the_guest_μB": 1.28, "highest_filled_orbital": {"eV": 4.35, "percent_on_the_guest": 47}, "lowest_empty_orbital": {"eV": 6.93, "percent_on_the_guest": 30}}, "-3": {"nearest_atoms_Å": {"O": [2.01, 2.01, 2.15, 2.15], "Si": [2.17, 2.18]}, "largest_move_of_a_host_atom_Å": 0.76, "the_cell's_moment_μB": 0, "highest_filled_orbital": {"eV": 4.07, "percent_on_the_guest": 71}, "lowest_empty_orbital": {"eV": 7.24, "percent_on_the_guest": 2}}}}, "DD-RSH-CAM": {"moments_and_shares": "Hirshfeld's and Voronoi's, in our DFT code", "by_charge": {"+4": {"nearest_atoms_Å": {"O": [1.83, 1.83, 1.86, 1.86, 1.9, 1.9]}, "largest_move_of_a_host_atom_Å": 0.56, "the_cell's_moment_μB": 3, "moment_on_the_guest_μB": 2.92, "highest_filled_orbital": {"eV": -0.13, "percent_on_the_guest": 0}, "lowest_empty_orbital": {"eV": 4.83, "percent_on_the_guest": 55}}, "+3": {"nearest_atoms_Å": {"O": [1.83, 1.84, 1.96, 2.02, 2.1, 2.12]}, "largest_move_of_a_host_atom_Å": 0.42, "the_cell's_moment_μB": 4, "moment_on_the_guest_μB": 3.64, "highest_filled_orbital": {"eV": -0.1, "percent_on_the_guest": 3}, "lowest_empty_orbital": {"eV": 5.93, "percent_on_the_guest": 61}}, "+2": {"nearest_atoms_Å": {"O": [1.96, 1.96, 2.1, 2.1, 2.22, 2.22]}, "largest_move_of_a_host_atom_Å": 0.26, "the_cell's_moment_μB": 5, "moment_on_the_guest_μB": 4.43, "highest_filled_orbital": {"eV": 1.04, "percent_on_the_guest": 41}, "lowest_empty_orbital": {"eV": 7.7, "percent_on_the_guest": 22}}, "+1": {"nearest_atoms_Å": {"O": [2.0, 2.01, 2.12, 2.13, 2.31, 2.33]}, "largest_move_of_a_host_atom_Å": 0.29, "the_cell's_moment_μB": 4, "moment_on_the_guest_μB": 4.05, "highest_filled_orbital": {"eV": 5.3, "percent_on_the_guest": 36}, "lowest_empty_orbital": {"eV": 8.03, "percent_on_the_guest": 12}}, "0": {"nearest_atoms_Å": {"O": [2.03, 2.04, 2.1, 2.13, 2.34, 2.4]}, "largest_move_of_a_host_atom_Å": 0.3, "the_cell's_moment_μB": 3, "moment_on_the_guest_μB": 4.03, "highest_filled_orbital": {"eV": 6.13, "percent_on_the_guest": 15}, "lowest_empty_orbital": {"eV": 8.78, "percent_on_the_guest": 1}}, "-1": {"nearest_atoms_Å": {"O": [2.05, 2.05, 2.13, 2.18, 2.34], "Si": [2.39], "Hf": [2.53]}, "largest_move_of_a_host_atom_Å": 0.41, "the_cell's_moment_μB": 2, "moment_on_the_guest_μB": 3.74, "highest_filled_orbital": {"eV": 6.29, "percent_on_the_guest": 13}, "lowest_empty_orbital": {"eV": 8.76, "percent_on_the_guest": 4}}, "-3": {"nearest_atoms_Å": {"O": [2.02, 2.02, 2.13, 2.13], "Si": [2.2, 2.2]}, "largest_move_of_a_host_atom_Å": 0.78, "the_cell's_moment_μB": 0, "highest_filled_orbital": {"eV": 4.67, "percent_on_the_guest": 34}, "lowest_empty_orbital": {"eV": 8.87, "percent_on_the_guest": 2}}}}}, "structure": {"host": {"relaxed_in": "r²SCAN", "relaxed_by": "our DFT code", "origin_choice": 2, "cell": {"a": 6.581, "c": 5.971}, "sites": [["Hf", "4a", 0, 0.75, 0.125], ["Si", "4b", 0, 0.25, 0.375], ["O", "16h", 0, 0.0654, 0.1948]], "starting_structure": "a measured one from the Crystallography Open Database"}, "defect_in_r²SCAN": {"supercell_vectors_Å": [[6.581, -6.581, 5.971], [6.581, 6.581, 5.971], [-6.581, -6.581, 5.971]], "the_16_nearest_atoms_from_the_guest_by_charge_Å": {"+4": [["O", -1.82, 0.25, -0.29], ["O", 1.82, 0.25, 0.29], ["O", 0.31, 1.28, -1.36], ["O", -0.31, 1.28, 1.36], ["O", -0.37, -1.51, 1.13], ["O", 0.37, -1.51, -1.13], ["Si", -1.82, 1.61, 0.74], ["Si", 1.82, 1.6, -0.74], ["Hf", -1.86, -1.95, -0.86], ["Hf", 1.86, -1.95, 0.86], ["O", -1.7, -0.58, -2.63], ["O", 1.7, -0.58, 2.63], ["Si", 1.65, -1.71, -2.24], ["Si", -1.65, -1.71, 2.24], ["Hf", 1.76, 1.54, 2.29], ["Hf", -1.76, 1.54, -2.29]], "+3": [["O", 1.81, 0.24, 0.23], ["O", -1.82, 0.22, -0.31], ["O", -0.35, 1.3, 1.42], ["O", 0.38, -1.62, -1.15], ["O", -0.42, -1.75, 1.11], ["O", 0.38, 1.38, -1.63], ["Si", -1.83, 1.57, 0.72], ["Si", 1.79, 1.59, -0.82], ["Hf", 1.81, -2.02, 0.79], ["Hf", -1.83, -2.01, -0.84], ["O", 1.66, -0.63, 2.57], ["O", -1.69, -0.63, -2.65], ["Hf", 1.73, 1.5, 2.25], ["O", 1.77, 2.69, 0.34], ["O", -1.8, 2.68, -0.41], ["Hf", -1.73, 1.49, -2.33]], "+2": [["O", -1.91, 0.35, -0.3], ["O", 1.91, 0.35, 0.3], ["O", -0.42, -1.71, 1.14], ["O", 0.42, -1.71, -1.14], ["O", 0.43, 1.46, -1.66], ["O", -0.43, 1.46, 1.66], ["Si", -1.8, 1.64, 0.76], ["Si", 1.8, 1.64, -0.77], ["Hf", -1.81, -1.92, -0.81], ["Hf", 1.81, -1.92, 0.81], ["O", -1.66, -0.56, -2.61], ["O", 1.66, -0.56, 2.61], ["Hf", 1.7, 1.56, 2.27], ["Hf", -1.7, 1.56, -2.27], ["Si", -1.65, -1.76, 2.23], ["Si", 1.65, -1.76, -2.24]], "+1": [["O", -1.93, 0.44, -0.29], ["O", 1.93, 0.44, 0.32], ["O", 0.42, -1.73, -1.16], ["O", -0.42, -1.72, 1.18], ["O", 0.44, 1.55, -1.7], ["O", -0.44, 1.55, 1.73], ["Si", 1.78, 1.71, -0.74], ["Si", -1.77, 1.71, 0.77], ["Hf", -1.75, -1.78, -0.76], ["Hf", 1.75, -1.78, 0.79], ["O", -1.64, -0.46, -2.61], ["O", 1.64, -0.46, 2.64], ["Hf", -1.7, 1.64, -2.25], ["Si", 1.66, -1.7, -2.23], ["Si", -1.66, -1.7, 2.26], ["Hf", 1.7, 1.64, 2.28]], "0": [["O", -0.38, 1.95, -0.32], ["O", 1.9, -0.44, 0.64], ["O", -0.45, -1.86, -0.88], ["O", -1.72, -0.52, 1.23], ["O", 1.71, 0.44, -1.74], ["Si", -1.71, -1.8, 0.18], ["Hf", 1.79, 1.73, 0.18], ["O", 0.5, 1.66, 2.08], ["Si", -1.63, 1.72, -1.36], ["Hf", 1.73, -1.67, -1.33], ["Hf", -1.59, 1.66, 1.64], ["O", -1.56, 0.44, -2.37], ["Si", 1.74, -1.68, 1.68], ["O", 0.49, -1.64, 2.72], ["O", -2.81, 1.65, -0.25], ["O", 1.72, -2.87, 0.58]], "-1": [["O", 1.89, 0.32, 0.46], ["O", -1.9, 0.35, -0.4], ["O", -0.43, -1.78, 1.16], ["O", 0.39, -1.8, -1.19], ["Si", 1.36, 1.55, -0.79], ["Si", -1.57, 1.61, 0.69], ["Hf", 1.7, -1.78, 0.77], ["Hf", -1.73, -1.77, -0.81], ["O", -0.46, 1.74, 1.93], ["O", 0.37, 2.0, -2.09], ["O", 1.59, -0.51, 2.68], ["Hf", 1.66, 1.57, 2.22], ["O", -1.65, -0.49, -2.7], ["O", 1.63, 2.79, 0.32], ["Si", 1.61, -1.71, -2.26], ["Si", -1.68, -1.73, 2.21]], "-2": [["O", 1.88, 0.32, 0.49], ["O", -1.89, 0.32, -0.48], ["O", 0.41, -1.78, -1.16], ["O", -0.4, -1.78, 1.17], ["Si", -1.33, 1.56, 0.8], ["Si", 1.33, 1.56, -0.79], ["Hf", -1.71, -1.76, -0.8], ["Hf", 1.71, -1.76, 0.81], ["O", -0.43, 2.13, 2.11], ["O", 0.44, 2.15, -2.1], ["Hf", -1.61, 1.58, -2.2], ["Hf", 1.62, 1.58, 2.22], ["O", -1.61, -0.51, -2.7], ["O", 1.62, -0.51, 2.72], ["Si", 1.65, -1.69, -2.22], ["Si", -1.64, -1.69, 2.24]], "-3": [["O", -1.96, 0.27, -0.39], ["O", 1.96, 0.27, 0.42], ["O", 0.42, -1.8, -1.15], ["O", -0.4, -1.79, 1.17], ["Si", 1.34, 1.51, -0.83], ["Si", -1.33, 1.5, 0.85], ["Hf", -1.7, -1.77, -0.79], ["Hf", 1.71, -1.77, 0.81], ["Hf", -1.49, 1.47, -2.08], ["Hf", 1.51, 1.48, 2.1], ["O", 0.5, 2.21, -2.12], ["O", -0.49, 2.19, 2.14], ["O", -1.64, -0.57, -2.69], ["O", -1.64, 2.75, -0.27], ["O", 1.65, 2.74, 0.3], ["O", 1.65, -0.57, 2.71]]}}}, "notes": {"on all the methods": ["Charges from +5 to −3 were calculated, in a supercell of 96 atoms whose images lie 11.1 Å apart. There, at one mean-value k-point, away from Γ, VASP relaxed 236 defect structures with PBEsol, and then, with r²SCAN, the best at each charge that the defect held. A relaxation stops, often at its first step in the second functional, once it is predicted to gain under 4 meV more in the first or 8 meV in the second (16 after its first step), and that gain is counted. One that runs out of steps may have up to 50 meV left. The size correction (after Kumagai and Oba) uses a static permittivity of 11.6. Of the structures in PBEsol, 152 began from random places, at charges of +4, +3, +2, +1, 0, −1, −2 and −3. An earlier best structure at each such charge was also relaxed further in PBEsol, towards a tolerance of 0.2 meV. Where PBEsol left other forms near the best there, the lowest few were relaxed in r²SCAN too. Last, twelve in PBEsol began from the best structure of a nearby charge. That stage, with its finds carried to nearby charges, lowered the first supercell's own state by 0.07 eV at 0. Since the first supercell's size can decide between close structures, three more of them, at charges of +1 and 0, were relaxed in r²SCAN in a larger one too. No clearly lower state came of that.", "Only its likeliest places and some random ones were calculated, so a lower one may have been missed.", "A guest that takes a host atom's site, and leaves that atom between the others, can count as this defect too, but the search often misses such forms. The values aren't compared with those of the two as separate defects, which may cost less.", "Only the nearest neighbours are listed, so longer bonds may be left out.", "Every value leaves out spin–orbit coupling, which in r²SCAN hardly changes the host's gap.", "The host was relaxed with its symmetry kept. On a coarser k-mesh that both codes took, VASP's gap with the supercell's PAW files differs from our DFT code's in HSE06 by −0.108 eV (−1.5%), and in DD-RSH-CAM by −0.195 eV (−2.2%). The conduction-band bottom is set by our DFT code's gap, so depths below it from VASP's cells would change by as much against VASP's own.", "DD-RSH-CAM's share of exact exchange comes from the electronic permittivity in r²SCAN, and wasn't made self-consistent. Fitted to the screening in the random-phase approximation on r²SCAN's bands, its inverse range is 1.49 Å⁻¹.", "The search can still miss a lower structure. In 91 settled defects of a random sample, twelve further random starting structures at each charge that they held lowered the least energy at some Fermi level by over 0.1 eV in 11, in r²SCAN's first supercell. The median of those falls was 0.4 eV (17% of the gap), and the largest 1.9 eV. Counting unstable charges too, 27 of 424 states fell by over 0.1 eV. This record's search had one more round than was tested there, and how often that still misses a structure wasn't measured.", "At a charge of 0, the search's last stage replaced its earlier state, for a gain of under 0.5 eV. That earlier state could still be the lower in a larger supercell or a hybrid.", "To scale any error here, 0.1 eV is 1.4% of this crystal's gap in HSE06. The tests and other runs of ours that the methods' notes cite mostly used earlier builds of the programs."], "on r²SCAN": ["Aligned by the mean electrostatic potential, HSE06's valence-band top lies 0.82 eV below r²SCAN's, and its conduction-band bottom 0.48 eV above r²SCAN's, whose gap is 5.95 eV with the supercell's settings. Unless it is said below, a deep level stays put while those edges move, so its depth changes by that edge's shift.", "With r²SCAN, VASP also relaxed the states that are stable or nearly so in a larger supercell, of 252 atoms whose images lie 14.5 Å apart, and corrected them likewise. That changed their energies by +0.06 eV at +4, +0.10 eV at +3, −0.04 eV at +2, −0.05 eV at +1, −0.03 eV at 0, −0.02 eV at −1, +0.01 eV at −2 and −0.01 eV at −3. The results include those changes, while the structures and the relaxation that follows a capture are the first cell's. Any other charge takes the change of the nearest one that was repeated. Counting from the valence-band top, the first cell alone gave (+4/+3) at 1.05 eV; (+3/+2) at 2.23 eV; (+2/+1) at 4.16 eV; (+1/0) at 5.55 eV; (0/−1) at 5.75 eV; (−1/−2) at 5.92 eV; (−2/−3) at 6.17 eV. A still larger cell might move (+3/+2) by up to as much again, either way.", "At a charge of +3, with four unpaired electrons and 93% of the atoms' spin on one Mn, it has 6 O at 1.84 to 2.17 Å. At a charge of +2, with five unpaired electrons and 92% of the atoms' spin on one Mn, it has 6 O at 1.96 to 2.25 Å. At a charge of +4, with three unpaired electrons and 93% of the atoms' spin on one Mn, it has 6 O at 1.86 to 1.92 Å. At a charge of +1, with four unpaired electrons and 89% of the atoms' spin on one Mn, it has 6 O at 2.00 to 2.37 Å. At a charge of 0, with three unpaired electrons and 83% of the atoms' spin on one Mn, it has 4 O at 2.01 to 2.18 Å.", "From its element at 0 K, whatever else that would form, it costs 0.07 eV less.", "At a charge of +1 the defect can capture a hole from the valence-band top, which frees 4.15 eV. The atoms then move, by 2.1 amu^½ Å in mass-weighted distance, and give 0.97 eV to phonons, so the emission peaks at 3.18 eV. Of that relaxation, 0.38 eV is the correction for the cell's size, mostly for the ions' polarisation beyond it. The motion and its forces are only those within the cell. By the forces that set off that motion, the phonons' mean energy is 69 meV, and so the Huang–Rhys factor is 14. That makes the band 0.61 eV wide at half its height in the cold, and 0.66 eV at 300 K. The two states' parabolas cross 2.6 eV up, which is the classical barrier to capture without light. Any error in HSE06's gap passes into these energies. Stiff modes rule the phonons' mean energy, so the Huang–Rhys factor is a lower bound. This isn't the light of a transition within Mn's own d or f shells, which wasn't calculated. The hole is taken from its band's edge, though by this method it first traps itself in this crystal, by 0.36 eV, which would lower the zero-phonon line by as much. In our tests of an earlier version of this method in GaN, emission peaks were 0.15 to 0.9 eV too low, or 4 to 26% of its gap.", "Where Mn has a partly filled d or f shell, its levels are less sure, since r²SCAN misplaces such a shell.", "O₂ is taken as no richer than at 1000 K and 1 bar, and all else is at 0 K. With the Fermi level less than 2.07 eV above the valence-band top its energy is below zero, so it would form until it had pushed the Fermi level back.", "The size correction reaches 3.1 eV in the first supercell, so the energy at a charge of +4 and +3 is less sure. The charges 0, −1 and −2 are stable by 0.10 eV at most, which is within this method's error, so they may not all be stable. Its structure at a charge of −1, −2 and −3 isn't described here, and may differ by bonds that are broken or made. HSE06 often makes so wide a gap too narrow, by a few tenths of an eV or, in the widest, by over 2 eV, so levels may lie further from one edge or both than is given, and one just inside the true gap may be missed. The edges' error also passes into the formation energies of charged states, and of those with a shallow or localised carrier.", "The chemical potentials rest on energies at 0 K in r²SCAN, by our DFT code, of the elements, the host and any competing phases, each relaxed within its symmetry and searched for lower magnetic states in small cells. Those phases were picked from lists of known and predicted crystals by earlier calculations and learned potentials' estimates, so one may have been missed. Unmeasured cells that seem to be only the host with a little of the guest weren't counted.", "The potentials depend on a compound of which our lists have no measured structure. If it isn't really so stable, the defect would usually cost less."], "on HSE06": ["Our DFT code then relaxed the perfect cell and ten of the defect's structures in HSE06, on the same lattice. The perfect cell's atoms moved by up to 0.01 Å, which gained 0.07 eV, and the defect's structures were given the same moves beforehand. The valence-band top and the gap of 7.24 eV are HSE06's by our DFT code for the crystal's own cell, whose atoms were relaxed likewise, but on a k-mesh and with its symmetry kept. That hardly changed the gap.", "At each structure's end our DFT code searched for a lower electronic state, with the net spin free. The atoms were held in that search, so it can miss a state that is lower only once they have moved. For the states that count it found none more than 0.03 eV lower.", "At a charge of −1 the defect was also relaxed from the structure and spin that it has in DD-RSH-CAM, which gave no clearly lower state that it holds tightly. At a charge of 0 the defect was also relaxed from the structure and spin that it has in DD-RSH-CAM, which gave the state that counts, whose gain on relaxing is from there.", "With r²SCAN, VASP also relaxed the states that are stable or nearly so in a larger supercell, of 252 atoms whose images lie 14.5 Å apart, and corrected them likewise. That changed their energies by +0.06 eV at +4, +0.10 eV at +3, −0.04 eV at +2, −0.05 eV at +1, −0.03 eV at 0, −0.02 eV at −1, +0.01 eV at −2 and −0.01 eV at −3. HSE06 wasn't run in that cell, and its energies at those charges are given the same changes. A still larger cell might move a level by up to as much again, either way. Any other charge takes the change of the nearest one that was repeated.", "As the Fermi level rises through the gap, the defect's charge goes from +4 to +3, then +2, then +1, then 0, then −1, then −2, then −3. (+4/+3) lies 0.64 eV above the valence-band top and 6.61 eV below the conduction-band bottom. (+3/+2) lies 1.85 eV above the valence-band top and 5.39 eV below the conduction-band bottom. (+2/+1) lies 4.37 eV above the valence-band top and 2.88 eV below the conduction-band bottom. (+1/0) lies 5.86 eV above the valence-band top and 1.39 eV below the conduction-band bottom. (0/−1) lies 6.15 eV above the valence-band top and 1.10 eV below the conduction-band bottom. (−1/−2) lies 6.25 eV above the valence-band top and 0.99 eV below the conduction-band bottom. (−2/−3) lies 6.40 eV above the valence-band top and 0.85 eV below the conduction-band bottom.", "Counting from the valence-band top, the study from r²SCAN's energies, in the same gap, has (+4/+3) at 1.09 eV; (+3/+2) at 2.09 eV; (+2/+1) at 4.15 eV; (+1/0) at 5.57 eV; (0/−1) at 5.75 eV; (−1/−2) at 5.95 eV; (−2/−3) at 6.15 eV.", "At a charge of +3, with four unpaired electrons and 88% of the atoms' spin on one Mn, it has 6 O at 1.83 to 2.15 Å. At a charge of +4, with three unpaired electrons and 90% of the atoms' spin on one Mn, it has 6 O at 1.84 to 1.91 Å. At a charge of +2, with five unpaired electrons and 86% of the atoms' spin on one Mn, it has 6 O at 1.96 to 2.24 Å. At a charge of +1, with four unpaired electrons and 86% of the atoms' spin on one Mn, it has 6 O at 2.00 to 2.35 Å. At a charge of 0, with three unpaired electrons and 78% of the atoms' spin on one Mn, it has 6 O at 2.05 to 2.45 Å.", "The defect's own relaxation in HSE06 gained 0.03 eV at +4, 0.03 eV at +3, 0.02 eV at +2, 0.02 eV at +1, 0.15 eV at 0, 0.07 eV at −1, 0.03 eV at −2 and 0.04 eV at −3.", "At a charge of +1 the defect can capture a hole from the valence-band top, which frees 4.37 eV. The atoms then move, by 2.0 amu^½ Å in mass-weighted distance, and give 1.01 eV to phonons, so the emission peaks at 3.36 eV. Of that relaxation, 0.37 eV is the correction for the cell's size, mostly for the ions' polarisation beyond it. The motion and its forces are only those within the cell. By the forces that set off that motion, the phonons' mean energy is 71 meV, and so the Huang–Rhys factor is 14. That makes the band 0.63 eV wide at half its height in the cold, and 0.67 eV at 300 K. The two states' parabolas cross 2.8 eV up, which is the classical barrier to capture without light. Any error in HSE06's gap passes into these energies. Stiff modes rule the phonons' mean energy, so the Huang–Rhys factor is a lower bound. This isn't the light of a transition within Mn's own d or f shells, which wasn't calculated. This hybrid's light, as it's calculated here, wasn't checked against measurement.", "Where Mn has a partly filled d or f shell, its levels are less sure, since its starting structures and spins come from semilocal functionals, and a hybrid too can misplace such a shell.", "The charges −1 and −2 are stable by 0.08 eV at most, which is within this method's error, so they may not all be stable. HSE06 often makes so wide a gap too narrow, by a few tenths of an eV or, in the widest, by over 2 eV, so levels may lie further from one edge or both than is given, and one just inside the true gap may be missed."], "on DD-RSH-CAM": ["Our DFT code then relaxed the perfect cell and ten of the defect's structures in DD-RSH-CAM, on the same lattice. The perfect cell's atoms moved by up to 0.01 Å, which gained 0.30 eV, and the defect's structures were given the same moves beforehand. The valence-band top and the gap of 8.89 eV are DD-RSH-CAM's by our DFT code for the crystal's own cell, whose atoms were relaxed likewise, but on a k-mesh and with its symmetry kept. That narrowed the gap by 0.03 eV. DD-RSH-CAM's share of exact exchange falls from 100% at short range to 27% at long range, which is the inverse of the crystal's electronic permittivity, and is half way between at 0.3 Å. Where a band edge is made of d levels whose shell isn't full, DD-RSH-CAM's gap can be far too wide: by 1 to 3 eV in the monoxides from MnO to NiO (Liu et al., 2020, J. Phys.: Condens. Matter 32, 015502). In our tests it is 0.7 eV too wide in TiO₂, whose shell is empty, and in LiCoO₂, whose cobalt has no moment, it is 6.5 eV where HSE06 gives 4.2.", "At each structure's end our DFT code searched for a lower electronic state, with the net spin free. The atoms were held in that search, so it can miss a state that is lower only once they have moved. For the states that count it found none more than 0.03 eV lower.", "At a charge of 0 the defect was also relaxed from the structure and spin that it has in HSE06, which gave no clearly lower state that it holds tightly. At a charge of −1 the defect was also relaxed from the structure and spin that it has in HSE06, which gave no clearly lower state that it holds tightly.", "With r²SCAN, VASP also relaxed the states that are stable or nearly so in a larger supercell, of 252 atoms whose images lie 14.5 Å apart, and corrected them likewise. That changed their energies by +0.06 eV at +4, +0.10 eV at +3, −0.04 eV at +2, −0.05 eV at +1, −0.03 eV at 0, −0.02 eV at −1, +0.01 eV at −2 and −0.01 eV at −3. DD-RSH-CAM wasn't run in that cell, and its energies at those charges are given the same changes. A still larger cell might move a level by up to as much again, either way. Any other charge takes the change of the nearest one that was repeated.", "As the Fermi level rises through the gap, the defect's charge goes from +4 to +3, then +2, then +1, then 0, then −1, then −3. (+4/+3) lies 0.99 eV above the valence-band top and 7.91 eV below the conduction-band bottom. (+3/+2) lies 2.45 eV above the valence-band top and 6.45 eV below the conduction-band bottom. (+2/+1) lies 6.13 eV above the valence-band top and 2.77 eV below the conduction-band bottom. (+1/0) lies 6.97 eV above the valence-band top and 1.92 eV below the conduction-band bottom. (0/−1) lies 8.11 eV above the valence-band top and 0.79 eV below the conduction-band bottom. (−1/−3) lies 8.35 eV above the valence-band top and 0.54 eV below the conduction-band bottom. It takes more than one electron at once (negative U), and there the charge −2 lies 0.30 eV higher.", "Counting from the valence-band top, the study from r²SCAN's energies, in HSE06's gap of 7.2 eV, has (+4/+3) at 1.09 eV; (+3/+2) at 2.09 eV; (+2/+1) at 4.15 eV; (+1/0) at 5.57 eV; (0/−1) at 5.75 eV; (−1/−2) at 5.95 eV; (−2/−3) at 6.15 eV. That puts (+4/+3) 6.16 eV, (+3/+2) 5.16 eV, (+2/+1) 3.09 eV, (+1/0) 1.68 eV, (0/−1) 1.49 eV, (−1/−2) 1.29 eV and (−2/−3) 1.09 eV below HSE06's conduction-band bottom.", "At a charge of +3, with four unpaired electrons and 91% of the atoms' spin on one Mn, it has 6 O at 1.83 to 2.12 Å. At a charge of +4, with three unpaired electrons and 95% of the atoms' spin on one Mn, it has 6 O at 1.83 to 1.90 Å. At a charge of +2, with five unpaired electrons and 89% of the atoms' spin on one Mn, it has 6 O at 1.96 to 2.22 Å. At a charge of +1, with four unpaired electrons and 85% of the atoms' spin on one Mn, it has 6 O at 2.00 to 2.33 Å. At a charge of 0, with three unpaired electrons and 74% of the atoms' spin on one Mn, it has 6 O at 2.03 to 2.40 Å.", "The defect's own relaxation in DD-RSH-CAM gained 0.09 eV at +4, 0.05 eV at +3, 0.02 eV at +2, 0.05 eV at +1, 0.52 eV at 0, 0.82 eV at −1, 0.06 eV at −2 and 0.12 eV at −3.", "At a charge of +1 the defect can capture a hole from the valence-band top, which frees 6.13 eV. The atoms then move, by 2.0 amu^½ Å in mass-weighted distance, and give 1.02 eV to phonons, so the emission peaks at 5.11 eV. Of that relaxation, 0.37 eV is the correction for the cell's size, mostly for the ions' polarisation beyond it. The motion and its forces are only those within the cell. By the forces that set off that motion, the phonons' mean energy is 76 meV, and so the Huang–Rhys factor is 13. That makes the band 0.65 eV wide at half its height in the cold, and 0.69 eV at 300 K. The two states' parabolas cross 6.4 eV up, which is the classical barrier to capture without light. Any error in DD-RSH-CAM's gap passes into these energies. Stiff modes rule the phonons' mean energy, so the Huang–Rhys factor is a lower bound. This isn't the light of a transition within Mn's own d or f shells, which wasn't calculated. This hybrid's light, as it's calculated here, wasn't checked against measurement.", "Where Mn has a partly filled d or f shell, its levels are less sure, since its starting structures and spins come from semilocal functionals, and a hybrid too can misplace such a shell."]}, "run_times": ["HSE06 single point, with a search for lower states, in our DFT code, 2 runs (96 to 97 atoms): 607 to 1,810 s each on 8 vCPUs (AMD EPYC, Intel Xeon).", "HSE06 relaxation, with a search for lower states, in our DFT code, 11 runs (96 to 97 atoms): 587 to 4,470 s each on 8 vCPUs (AMD EPYC, Intel Xeon).", "HSE06 band edges of the host in our DFT code (12 atoms): 18 s on 16 vCPUs (AMD EPYC).", "HSE06 relaxation of the host's own cell in our DFT code (12 atoms): 39 s on 8 vCPUs (AMD EPYC).", "HSE06 band edges of the host in our DFT code (12 atoms): 88 s on 8 vCPUs (Intel Xeon).", "DD-RSH-CAM single point, with a search for lower states, in our DFT code, 2 runs (96 to 97 atoms): 962 to 2,568 s each on 8 vCPUs (AMD EPYC, Intel Xeon).", "DD-RSH-CAM relaxation, with a search for lower states, in our DFT code, 11 runs (96 to 97 atoms): 1,277 to 9,209 s each on 8 vCPUs (AMD EPYC, Intel Xeon).", "DD-RSH-CAM band edges of the host in our DFT code (12 atoms): 33 s on 16 vCPUs (AMD EPYC).", "DD-RSH-CAM relaxation of the host's own cell in our DFT code (12 atoms): 637 s on 8 vCPUs (Intel Xeon).", "DD-RSH-CAM band edges of the host in our DFT code (12 atoms): 148 s on 8 vCPUs (Intel Xeon).", "HSE06 single point of a reference in our DFT code (29 atoms): 1,838 s on 8 vCPUs (AMD EPYC).", "r²SCAN single point, with a search for lower states, in our DFT code, 9 runs (96 to 97 atoms): 97 to 410 s each on 8 vCPUs (AMD EPYC, Intel Xeon).", "r²SCAN single point of a reference in our DFT code (29 atoms): 104 s on 8 vCPUs (AMD EPYC).", "G₀W₀ of the host in our DFT code (12 atoms): 10 s on 16 vCPUs (AMD EPYC).", "G₀W₀ of a doped supercell in our DFT code (97 atoms): 84 s on 16 vCPUs (AMD EPYC)."]}